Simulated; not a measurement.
{"series": "Au on Si's site in Si, at each charge, as a scatterer of heat", "what_changes": "the charge", "about": "These values are gathered from the members' own records, and the series may have further members that aren't given here. A pair of members is compared in the methods that have both. The methods disagree on it if two put it in opposite orders, each by more than any stated margin, and it's otherwise too close to tell if one is within that margin. Signs are counted likewise. A percentage is null where the mean size is within the margin. Agreement between methods doesn't show that they're right.", "quantities": [{"quantity": "the thermal resistivity that 1e20 defects per cm³ add at 300 K, in m K/kW", "methods_and_checks": ["Each value is from VASP's force constants in that method, our T-matrix for one defect, and phono3py's Boltzmann equation, with our own sum over the three lowest branches. HSE06 and PBEsol take part of their force constants from r²SCAN, so the three aren't independent. Scattering by free carriers is left out, and for dopants that give them the measured added resistivity is typically four times r²SCAN's. For other impurities r²SCAN's is typically off by a factor of 1.6, either way. Both missed our pass mark of 1.5. Defects nearly always lower the conductivity, so the tally of signs says little here."], "members": [{"member": "a charge of +1", "note": "It's rough in r²SCAN, for a reason that its own record gives.", "r²SCAN": 29.4}, {"member": "a charge of −1", "note": "It's rough in every method, for a reason that its own record gives.", "r²SCAN": 17.8, "HSE06": 17.9, "PBEsol": 21.3}]}, {"quantity": "the fall in the conductivity, as a mean over directions, at 300 K with 1e20 defects per cm³, in per cent", "methods_and_checks": ["Each value is from VASP's force constants in that method, our T-matrix for one defect, and phono3py's Boltzmann equation, with our own sum over the three lowest branches. HSE06 and PBEsol take part of their force constants from r²SCAN, so the three aren't independent. Scattering by free carriers is left out, and for dopants that give them the measured added resistivity is typically four times r²SCAN's. For other impurities r²SCAN's is typically off by a factor of 1.6, either way. Both missed our pass mark of 1.5. Defects nearly always lower the conductivity, so the tally of signs says little here."], "members": [{"member": "a charge of +1", "note": "It's rough in r²SCAN, for a reason that its own record gives.", "r²SCAN": 82.3}, {"member": "a charge of −1", "note": "It's rough in every method, for a reason that its own record gives.", "r²SCAN": 73.9, "HSE06": 75.0, "PBEsol": 73.0}]}, {"quantity": "the guest's mean stiffness against being moved alone, as a change in per cent from that of the atom that it replaces", "methods_and_checks": ["Each value is from VASP's force constants in that method, our T-matrix for one defect, and phono3py's Boltzmann equation, with our own sum over the three lowest branches. HSE06 and PBEsol take part of their force constants from r²SCAN, so the three aren't independent. Scattering by free carriers is left out, and for dopants that give them the measured added resistivity is typically four times r²SCAN's. For other impurities r²SCAN's is typically off by a factor of 1.6, either way. Both missed our pass mark of 1.5."], "members": [{"member": "a charge of +1", "note": "It's rough in r²SCAN, for a reason that its own record gives.", "r²SCAN": -30.0}, {"member": "a charge of −1", "note": "It's rough in every method, for a reason that its own record gives.", "r²SCAN": -22.0, "HSE06": -23.0, "PBEsol": -18.0}]}]}